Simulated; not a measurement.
{"formula": "Ba3MgRe2N6", "space_group": "P-3m1", "property": "refractive index and optical absorption", "method": {"name": "r²SCAN by independent particles, moved to HSE06's gap, without excitons, local fields, phonons or spin–orbit coupling", "program": "dft", "known_error": "In our tests on 54 crystals with direct gaps over 1.2 eV, it missed the refractive index measured below the gap by 3% on average, while Abbe numbers were about a quarter too high, and absorption near the edge was often only half the measured."}, "notes": ["If p, d or f levels of Re form a band edge, spin–orbit coupling mixes them, which can brighten a weak or forbidden transition, though not one that parity forbids, and can shrink the spread between polarisations.", "The onsets share the error of HSE06's gap. In our tests on 150 semiconductors to which it gave 1 to 4 eV, HSE06 missed the measured gap by 0.3 eV on average, and was up to about 1 eV too narrow in ionic ones.", "The remaining notes are on the crystal's structure and ground state.", "The gap in r²SCAN is typically 20 to 30% too narrow, by our tests."], "caution": "Some of these results are doubtful; see the notes after them.", "values": {"refractive_index_at_long_wavelengths": 2.37, "electronic_permittivity": 5.64, "refractive_index_at_589_nm": 2.55, "refractive_index_at_589_nm_by_polarisation": {"across c": 2.57, "along c": 2.5}, "birefringence_at_long_wavelengths": 0.085, "birefringence_at_589_nm": 0.079, "abbe_number": null, "onset_of_direct_absorption_at_1_per_μm_eV": 2.84, "onset_above_band_gap_eV": 0.77, "onset_of_direct_absorption_at_10_per_μm_eV": 3.28, "direct_absorption_at_589_nm_per_μm": 0, "efficiency_of_an_ideal_solar_cell_0.5_μm_thick_by_direct_absorption_percent": 11.2}, "structure": {"cell": {"a": 6.12, "c": 7.121}, "sites": [["Ba", "1a", 0, 0, 0], ["Ba", "2d", "1/3", "2/3", 0.3014], ["Mg", "1b", 0, 0, 0.5], ["Re", "2d", "1/3", "2/3", 0.7527], ["N", "6i", 0.1694, 0.8306, 0.697]], "relaxed_in": "r²SCAN", "starting_structure": "a calculated one from the Alexandria database"}, "ground_state": {"method": "r²SCAN", "program": "dft", "energy_above_hull_meV_per_atom": 0, "magnetic_order": "none"}, "notes_on_the_results": {"notes": ["Every transition is moved up by 0.63 eV, which makes the least direct gap 2.12 eV, as in HSE06. The band gap in HSE06 is 2.07 eV, and without phonons nothing is absorbed between the two.", "The transition across r²SCAN's least direct gap, at A, is weak: its Kane energy 2|p|²/m is 0.17 eV, as a mean over polarisations (0.26 across c and 0.00 along c). That is summed over the 2 transitions within about 0.03 eV of the lowest. The first transition at that point whose mean Kane energy is 1 eV or more lies 1.40 eV higher.", "Direct absorption that is under 1 per μm, but can still matter in a thick piece, begins at the least direct gap of 2.12 eV.", "Some polarisation reaches 1 per μm at 2.26 eV, and at 3.04 eV all of them do, a spread of 0.77 eV. By axis, it is first reached at 2.26 eV across c and 3.04 eV along c. In between, the strongest absorption falls back to 1.0 per μm, at 2.62 eV.", "Up to 9 eV, the mean ε₂, smoothed by 0.1 eV, has peaks of 5.9 at 4.4 eV, 6.6 at 5.1 eV and 6.8 at 6.1 eV.", "The mean index rises by 0.1257 from 656 to 486 nm, for an Abbe number of 12.3, which doesn't count, since the crystal absorbs at or near those wavelengths.", "Sunlight (AM1.5G) offers 13.2 mA/cm² above the band gap of 2.07 eV, of which a film 500 nm thick on a mirror, with no reflection at its front, absorbs 6.9 by direct transitions. With only the radiative loss of a perfect absorber with that gap, a film's efficiency would be 11.2%.", "Spin–orbit coupling, which is left out, narrows the least direct gap by 0.06 eV, and may move the onsets by as much. The absorption at 589 nm could then be much stronger."]}, "run_times": {"this_property": ["HSE06 single point with band energies (12 atoms, 100 k-points, bands at 4 k-points): 19 s on 16 vCPUs (AMD EPYC).", "r²SCAN single point with independent-particle optics (12 atoms, 100 k-points, 121 bands, k·p interpolation between the k-points): 75 s on 4 vCPUs (Intel Xeon).", "r²SCAN single point with independent-particle optics (12 atoms, 100 k-points, 1 k-point for the optics, 43 empty bands): 21 s on 4 vCPUs (Intel Xeon).", "Together these used 11 vCPU-minutes."]}}